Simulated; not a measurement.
{"formula": "Sc12Ni6Sb", "space_group": "Im-3", "property": "relaxed structure and formation energy", "method": {"name": "r²SCAN", "program": "dft", "known_error": "On alloys and other crystals with few anions or none in our tests, it missed measured formation enthalpies by 0.05 eV per atom and volumes by 1.5% on average. Its competing phases and elements may have used any of our builds. Put on one zero, their energies agreed within 0.13 meV per atom in nine of ten, but about one magnetic run in fifty ended in another state."}, "notes": ["A learned potential took the relaxation's first steps, and DFT finished it. No distortion of lower symmetry was looked for, except any that an order of spins or orbitals brings, so the crystal may be unstable against one.", "The values with spin–orbit coupling rest on a further run, with no atom moved. All the others leave it out.", "The hull is built from a list of measured and predicted phases of these elements, in the same method. Most of those were relaxed by a learned potential and then loosely by DFT, which in a few left the potential's cell as it was.", "In our tests the cohesive energies of 22 transition metals missed by 0.4 eV per atom on average, and a compound carries its elements' errors in proportion.", "The states at the Fermi level are averaged over about 0.1 eV.", "The formation energy is relative to hcp Sc (ferromagnetic in r²SCAN, unlike the real metal; the moments lower that metal by about 40 meV per Sc atom), ferromagnetic fcc Ni and rhombohedral Sb.", "Our list of phases has no other structure of this formula, so none was compared."], "values": {"formation_energy_eV_per_atom": -0.446, "energy_above_hull_meV_per_atom": 10, "cohesive_energy_eV_per_atom": 4.59, "band_gap_eV": 0.0, "states_at_fermi_level_per_eV_per_atom": 1.01, "unenhanced_sommerfeld_coefficient_mJ_per_K2_per_mol_of_atoms": 2.38, "density_g_per_cm3": 4.59, "volume_Å3_per_atom": 19.31, "magnetic_order": "none", "formation_energy_with_spin_orbit_eV_per_atom": -0.446, "band_gap_with_spin_orbit_eV": 0.0, "states_at_fermi_level_with_spin_orbit_per_eV_per_atom": 1.0, "dimensions_of_bonding": 3, "is_polar": false, "nearest_neighbours_Å": {"Ni–Ni": 2.38, "Sc–Ni": 2.41, "Sc–Sb": 3.21}, "neighbours": {"Sc": "4 Ni (1 at 2.41, 2 at 2.74 and 1 at 3.20 Å), 1 Sb at 3.21 Å and 9 Sc (4 at 3.33, 4 at 3.37 and 1 at 3.41 Å)", "Ni": "1 Ni at 2.38 Å and 8 Sc (2 at 2.41, 4 at 2.74 and 2 at 3.20 Å)", "Sb": "12 Sc at 3.21 Å [icosahedron]"}, "lowest_mixture_of_other_formulas": [{"formula": "Sc12Ni5Sb", "space_group": "Immm", "share_of_atoms": 0.758, "formation_energy_eV_per_atom": -0.435, "structure_is_from": "Alexandria"}, {"formula": "ScNi", "space_group": "Pm-3m", "share_of_atoms": 0.21, "formation_energy_eV_per_atom": -0.466, "structure_is_from": "the Materials Project"}, {"formula": "Sc2Sb", "space_group": "P4/nmm", "share_of_atoms": 0.032, "formation_energy_eV_per_atom": -0.899, "structure_is_from": "the Materials Project"}], "energy_above_that_mixture_meV_per_atom": 10}, "structure": {"cell": {"a": 9.019}, "sites": [["Sc", "24g", 0, 0.189, 0.3014], ["Ni", "12e", 0.1317, 0, 0.5], ["Sb", "2a", 0, 0, 0]], "relaxed_in": "r²SCAN", "before_relaxation": {"source": "a calculated one from the Alexandria database", "space_group": "Im-3", "cell": {"a": 9.054}, "sites": [["Sc", "24g", 0, 0.1893, 0.2996], ["Ni", "12e", 0.1316, 0, 0.5], ["Sb", "2a", 0, 0, 0]]}}, "notes_on_the_results": {"notes": ["The relaxed crystal is itself among the listed phases, one from Alexandria.", "No lower state came from starting with parallel or opposed spins."]}, "run_times": {"relaxation_and_ground_state": ["The learned potential PET-OMat, first guess at the structure, which DFT may not use (19 atoms): 9 s on 4 vCPUs (AMD EPYC).", "r²SCAN single point, 4 runs (19 atoms): from 11 s (5×5×5 k-mesh, light settings) to 21 s (256 k-points) on 4 vCPUs (AMD EPYC), summing to 62 s.", "r²SCAN single point, 14 runs (spin-polarised, light settings): from 8 s to 35 s (both of those: 19 atoms, 5×5×5 k-mesh) on 16 vCPUs (AMD EPYC), summing to 4.5 min.", "r²SCAN relaxation (19 atoms, 5×5×5 k-mesh, 4 steps): 11 s on 16 vCPUs (AMD EPYC).", "r²SCAN single point with band energies (19 atoms, 5×5×5 k-mesh, bands at 59 k-points): 12 s on 16 vCPUs (AMD EPYC).", "r²SCAN single point with density of states (19 atoms, 4×4×4 k-mesh, 8×8×8 k-mesh for the density of states): 9 s on 16 vCPUs (AMD EPYC).", "r²SCAN+SOC single point with density of states (19 atoms, 4×4×4 k-mesh, 8×8×8 k-mesh for the density of states): 37 s on 16 vCPUs (AMD EPYC).", "Together these used 95 vCPU-minutes."]}}